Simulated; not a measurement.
{"formula": "CaLaY", "space_group": "P4/nmm", "property": "magnetic moments under pressure", "method": {"name": "r²SCAN, from cells of slightly less and more volume with the shape and atoms relaxed, at 0 K", "program": "dft", "known_error": "In our tests of r²SCAN on three strongly magnetic metals, the net moment's fall with pressure was within 12% of the measured one in two of them, but three times too small in YFe₂, and in 29 crystals whose d ln m/d ln V was 1 or more, another meta-GGA found no magnetic order in half, and typically differed by a factor of two in the rest."}, "notes": ["The remaining notes are on the crystal's structure and ground state.", "r²SCAN can give a metal moments that are too large, or that the real one lacks, and can choose the wrong order."], "caution": "Some of these results are doubtful; see the notes after them.", "values": {"log_moment_slope_with_log_volume": null, "hydrostatic_bulk_modulus_GPa": null}, "structure": {"origin_choice": 2, "cell": {"a": 3.731, "c": 16.513}, "sites": [["Ca", "2c", 0.25, 0.25, 0.0912], ["La", "2c", 0.25, 0.25, 0.73], ["Y", "2c", 0.25, 0.25, 0.4243]], "relaxed_in": "r²SCAN", "starting_structure": "a calculated one from the Alexandria database"}, "ground_state": {"method": "r²SCAN", "program": "dft", "energy_above_hull_meV_per_atom": 36, "magnetic_order": "antiferromagnetic"}, "notes_on_the_results": {"notes": ["Under pressure the cell's shape doesn't follow smoothly, so the numbers that follow may be far off, and don't count as results. With 2% less and more volume (steps of 0.02 in ln V), and the shape and atoms relaxed, in the same magnetic order, the pressure changes by +0.52 and −0.49 GPa, which is a bulk modulus of 25.0 GPa. Each 1% of volume changes a by 0.31% and c by 0.37%. The integral of the spin density's size, which is 0.52 μB per atom, changes by −2.24% when squeezed and by +2.06% when stretched, so d ln m/d ln V is 1.08.", "The remaining notes are on the crystal's structure and ground state.", "In its magnetic order, a distortion strains the crystal by up to 0.3% and shifts atoms by up to 0.03 Å, which is averaged out in the structure that is given."]}, "run_times": {"this_property": ["r²SCAN relaxation in a fixed cell, 9 runs (12 atoms, 200 k-points, spin-polarised): from 46 s (2 steps) to 2.3 min (3 steps) on 16 vCPUs (AMD EPYC), summing to 16 min."]}}